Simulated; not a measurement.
{"step": "CHCCHCCCHCHO* + O* → CHCCHCCCHCO* + OH*", "face": "Ru(10-11)", "about": "Part of a network of reactions for the thermal atomic layer deposition of Ru on itself. The slab was cut from the crystal at rev-vdW-DF2's lattice (a = 2.711, c = 4.276 Å), and is 6.5 Å thick, with its lowest 50% of atoms held. In rev-vdW-DF2 its surface energy is 10% above that of the lowest face that was tried, (0001). In rev-vdW-DF2's tests of this slab with Cl, CO and an adatom, a finer k-mesh than the energies' moved an energy of adsorption by up to 0.02 eV (1.0%), a wider cell (where the site was the same) by 0.008 eV (0.4%), and more held layers by 0.09 eV (4.8%), where the percentages are of those energies' mean size.", "method": "Plane-wave PAW DFT in our DFT code. rev-vdW-DF2 made the structures and vibrations, from starts that learned potentials proposed, and r²SCAN+rVV10, optB88-vdW and RPBE are single points on those structures. optB88-vdW is close kin to rev-vdW-DF2, so their agreement shows little, and RPBE has no dispersion, so it binds large fragments too weakly. A star marks what is adsorbed. Each fragment is alone in its cell on a clean face, where a film that grows is crowded and rough. Energies are electronic, with no zero-point energy unless they say so. The slab is Ru56, with its lowest 28 atoms held, in a cell of 0.93 nm² by 22.5 Å, with a dipole correction. Its k-mesh is 2×2 shifted for structures and 3×3 for energies, which are extrapolated from a Gaussian smearing of 0.2 eV. Each energy had a search for lower electronic states. rev-vdW-DF2's also tested for a magnet, and the other methods have spin only where it found one. Wavenumbers are with the slab held still, so by the reduced mass the stretch of a bond to one of its atoms is too low, by up to about half where that atom is much the lighter. Reactants and products are each at their lowest found, and apart, from runs that aren't among those timed here. Atoms count as bonded within 1.22 times the sum of their covalent radii plus 0.1 Å, and hollows of different stacking aren't told apart.", "search": "The learned potential PET-MAD began 18 scans and 40 guesses with the bonds half made, and refined the lowest, which it also tried at 24 other places. Another learned potential climbed from 32 copies of the lowest tops. A second search began from a low pose of CHCCHCCCHCHO* that DFT had relaxed. DFT tried 3 of the lowest paths, and a lower one may exist. Moves between sites and conformers are taken to be faster than the step. One calculator jumped between all these structures, which is the likely cause of any warning on its trajectory's energy.", "known_errors": ["Against 15 barriers of small molecules on Ru, Rh, Ir and NiAl, derived from measurements (three are those of functionals that match molecular beams, one of them RPBE), the mean absolute error was 0.41 eV (46% of the mean size) in rev-vdW-DF2, 0.50 (55%) in r²SCAN+rVV10, 0.35 (39%) in optB88-vdW and 0.16 (18%) in RPBE. On average rev-vdW-DF2 put the 7 from the gas 0.56 eV (77%) too low, the 5 splittings on the surface 0.29 eV (31%) too low and the 3 recombinations 0.28 eV (22%) too high. In rev-vdW-DF2, 29 differences between them of over 0.2 eV (0.87 on average) were 58% off, and 86% had the right sign. So rev-vdW-DF2 missed our pass mark (0.2 eV and 25%, with differences under 50% off and 85% right in sign). RPBE met it. Trends between faces are barely tested. No measured case had a halogen, a precursor or a large ligand, or was on Mo or a silicide.", "A random 162 steps were searched again on PET-MAD alone, about three times as hard and from another seed. In rev-vdW-DF2 its top was over 0.1 eV lower (about 14% of a typical barrier) in 24, and that much higher in 11. Only 10 of the lower ones were converged saddles that lead to the products, and those were at most 0.5 eV lower.", "As a test of the program alone, VASP made r²SCAN+rVV10 single points on the same structures for 1099 steps of smaller fragments without spin. Its barriers differed from our DFT code's by a mean 0.004 eV (0.6% of their mean size), and by at most 0.03."], "outcome": "The top is a saddle that was converged on DFT's forces, with a negative curvature along its mode. DFT relaxations from its two sides gave the structures before and after it. Those could stop at 0.05 eV/Å, so either may be a shelf and no true minimum.", "top_above_the_reactants_eV": {"rev-vdW-DF2": 1.71, "r²SCAN+rVV10": 1.72, "optB88-vdW": 1.83, "RPBE": 2.04, "range": "0.33 eV, 18% of their mean size (0.12 eV without RPBE)"}, "reaction_energy_eV": {"rev-vdW-DF2": -0.02, "r²SCAN+rVV10": -0.09, "optB88-vdW": 0.04, "RPBE": 0.05, "range": "0.14 eV, of values near zero (0.13 eV without RPBE)", "signs": "differ"}, "rates": {"about": "By transition-state theory, at kT/h over the highest in free energy of the top and the two sides, with no tunnelling, diffusion or count of equivalent paths. Where two fragments meet, a constant is per site, and is to be multiplied by both coverages. The adsorbate's atoms vibrate harmonically on a rigid slab, with imaginary modes and those under 50 cm⁻¹ raised to that, which understates the entropy of what is loosely bound.", "°C": [200, 300, 400], "forward": {"rev-vdW-DF2_zero_point_change_to_the_top_eV": -0.16, "rev-vdW-DF2_prefactor_over_the_top_at_300_°C_per_s": "4.1e+12", "log10_rate_constant_per_s": {"rev-vdW-DF2": [-3.9, -1.0, 1.1], "r²SCAN+rVV10": [-4.1, -1.2, 0.9], "optB88-vdW": [-5.2, -2.1, 0.2], "RPBE": [-7.5, -3.9, -1.4], "range": [3.6, 2.9, 2.5], "range_without_RPBE": [1.3, 1.1, 0.9]}}, "backward": {"rev-vdW-DF2_zero_point_change_to_the_top_eV": -0.13, "rev-vdW-DF2_prefactor_over_the_top_at_300_°C_per_s": "4.8e+12", "log10_rate_constant_per_s": {"rev-vdW-DF2": [-4.3, -1.4, 0.7], "r²SCAN+rVV10": [-5.3, -2.2, 0.1], "optB88-vdW": [-5.0, -1.9, 0.3], "RPBE": [-7.2, -3.7, -1.2], "range": [2.9, 2.3, 1.9], "range_without_RPBE": [1.0, 0.8, 0.6]}}}, "in_rev-vdW-DF2": {"apart": {"CHCCHCCCHCHO*": "C to 3 Ru (×3); C to 1 Ru (×3); C to 2 Ru; O to 1 Ru", "O*": "O to 3 Ru", "CHCCHCCCHCO*": "C to 2 Ru (×3); C to 1 Ru (×2); C to 3 Ru (×2); O to 1 Ru", "OH*": "O to 3 Ru"}, "along_the_path": {"before": {"eV_against_the_top_on_the_structures_mesh": -1.16, "parting_C10–H11_Å": 1.1, "forming_H11–O13_Å": 2.42, "bonded": "C to 2 Ru (×4); C to 1 Ru (×3); O to 2 Ru; O to 3 Ru"}, "top": {"eV_against_the_top_on_the_structures_mesh": 0.0, "parting_C10–H11_Å": 1.54, "forming_H11–O13_Å": 1.37, "bonded": "C to 2 Ru (×4); C to 3 Ru; C to 1 Ru (×2); H to 1 Ru; O to 2 Ru; O to 3 Ru"}, "after": {"eV_against_the_top_on_the_structures_mesh": -1.27, "parting_C10–H11_Å": 4.25, "forming_H11–O13_Å": 0.97, "bonded": "C to 2 Ru (×5); C to 1 Ru (×2); O to 2 Ru; O to 3 Ru"}}, "at_the_top": {"bonds_to_the_slab_Å": {"C1–Ru(s)": [2.06, 2.13], "C3–Ru(s)": [2.07, 2.15, 2.5], "C4–Ru(s)": [2.49], "C6–Ru(s)": [2.04, 2.15], "C7–Ru(s)": [2.02, 2.24], "C8–Ru(s)": [2.26], "C10–Ru(s)": [2.15, 2.32], "H11–Ru(s)": [1.85], "O12–Ru(s)": [2.07, 2.25], "O13–Ru(s)": [2.06, 2.11, 2.19]}, "own_bonds_Å": {"C1–C3": 1.39, "C3–C4": 1.43, "C4–C6": 1.43, "C6–C7": 1.4, "C7–C8": 1.39, "C8–C10": 1.44, "C10–O12": 1.35}, "bader_charge_e": -2.27, "bader_charges_e": {"C1": -0.31, "C3": -0.29, "C4": -0.05, "C6": -0.21, "C7": -0.31, "C8": -0.03, "C10": 0.29, "O12": -1.02, "O13": -0.9}, "work_function_eV": {"clean": 5.2, "with_it": 4.48}, "d_band_centre_of_the_bonded_atoms_when_clean_eV": -1.38, "largest_move_of_a_slab_atom_Å": 0.15, "wavenumbers_cm-1": "1615i 154 186 193 222 248 282 301 340 350 360 365 394 440 470 473 479 511 554 584 639 731 778 806 904 942 957 988 1028 1124 1169 1254 1308 1377 1414 1575 3031 3042 3045", "structure_Å": "C1 0.00 0.00 1.53; H2 0.17 -0.56 2.46; C3 -0.97 0.98 1.33; C4 -2.17 1.50 1.91; H5 -2.14 2.26 2.70; C6 -3.37 0.80 1.59; C7 -4.63 1.39 1.60; C8 -5.95 1.47 2.04; H9 -6.39 0.83 2.82; C10 -6.70 2.50 1.38; H11 -5.99 3.86 1.55; O12 -8.04 2.49 1.55; O13 -5.32 5.03 1.31; Ru(s) -1.05 -0.46 -0.27; Ru(s) -8.56 0.87 0.09; Ru(s) -1.06 2.29 -0.27; Ru(s) -3.66 2.32 0.09; Ru(s) -3.68 -0.53 0.07; Ru(s) -5.96 0.92 -0.15; Ru(s) -5.98 3.67 -0.28; Ru(s) -8.64 3.76 0.03; Ru(s) -5.96 6.32 -0.24; Ru(s) -3.70 4.99 0.03"}}, "run_times": ["a search for a fragment's poses with the learned potential PET-MAD (68 atoms): 609 s on 16 vCPUs (AMD EPYC).", "a search for a step's saddles with the learned potential PET-MAD, 2 runs (69 atoms): 1,382 to 1,495 s each on 16 vCPUs (AMD EPYC).", "rev-vdW-DF2 search for a saddle and its ends in our DFT code, with the learned potential PET-MAD choosing the steps, 3 runs (69 atoms): 460 to 2,179 s each on 16 vCPUs (AMD EPYC).", "rev-vdW-DF2 relaxation of a slab in our DFT code (56 atoms): 27 s on 16 vCPUs (AMD EPYC).", "rev-vdW-DF2 single point on a slab in our DFT code, with a search for lower electronic states, 3 runs (56 to 69 atoms): 19 to 776 s each on 16 vCPUs (AMD EPYC, Intel Xeon).", "r²SCAN+rVV10 single point on a slab in our DFT code, with a search for lower electronic states, 2 runs (56 to 69 atoms): 134 to 454 s each on 16 vCPUs (AMD EPYC, Intel Xeon).", "optB88-vdW single point on a slab in our DFT code, with a search for lower electronic states, 2 runs (56 to 69 atoms): 45 to 139 s each on 16 vCPUs (AMD EPYC, Intel Xeon).", "RPBE single point on a slab in our DFT code, with a search for lower electronic states, 2 runs (56 to 69 atoms): 42 to 65 s each on 16 vCPUs (AMD EPYC, Intel Xeon).", "searches for saddles and their ends with a learned potential, and not DFT (69 atoms): 17 s on one shared H100.", "rev-vdW-DF2 force constants of an adsorbate by finite differences in our DFT code, 3 runs (69 atoms): 285 to 623 s each on 16 vCPUs (AMD EPYC, Intel Xeon)."]}